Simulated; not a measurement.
{"formula": "Ba6BiB3S12", "space_group": "P2_1/c", "property": "relaxed structure and ground state", "method": {"name": "PBEsol", "program": "VASP 6.6.1", "in_general": "The crystal is relaxed with density functional theory in VASP, a plane-wave PAW code, using PBEsol, a GGA functional, with spin. DFT starts from a learned potential's guess (PET-MAD or PET-OMat) where that lies near the starting structure, and from the starting structure too where the guess goes far. A few collinear magnetic orders are tried wherever a moment survives, and the relaxation keeps the starting symmetry unless such an order lowers it. All this is at 0 K, for perfectly ordered crystals, without zero-point energy, spin–orbit coupling, a Hubbard U or long-range dispersion forces. VASP gives the energies, forces and stresses, and our own optimiser moves the atoms and the cell, with the stress corrected for the finite cutoff.", "caveats": ["Spin–orbit coupling, which is left out, may narrow this gap. In our tests on 266 insulators with bismuth, pooled over methods from PBE and r²SCAN to hybrids and G₀W₀, it took 0.45 eV off the gap in the median, and up to 1.7."]}, "values": {"volume_Å3_per_atom": 24.58, "density_g_per_cm3": 4.45, "formation_energy_eV_per_atom": -1.45, "band_gap_eV": 2.38, "least_direct_gap_eV": 2.38, "magnetic_order": "none"}, "structure": {"cell": {"a": 12.767, "b": 20.929, "c": 8.261, "beta": 101.47}, "sites": [["Ba", "4e", 0.0122, 0.1584, 0.3678], ["Ba", "4e", 0.1089, 0.6325, 0.6637], ["Ba", "4e", 0.2643, 0.0823, 0.0663], ["Ba", "4e", 0.2701, 0.0129, 0.5554], ["Ba", "4e", 0.367, 0.6383, 0.4098], ["Ba", "4e", 0.4839, 0.6665, 0.9754], ["Bi", "4e", 0.2616, 0.2429, 0.7402], ["B", "4e", 0.0578, 0.0063, 0.7704], ["B", "4e", 0.235, 0.7198, 0.0334], ["B", "4e", 0.471, 0.5326, 0.7348], ["S", "4e", 0.0794, 0.0186, 0.243], ["S", "4e", 0.095, 0.0862, 0.7118], ["S", "4e", 0.1119, 0.2049, 0.0209], ["S", "4e", 0.1291, 0.7388, 0.398], ["S", "4e", 0.1668, 0.5477, 0.353], ["S", "4e", 0.2291, 0.6333, 0.0379], ["S", "4e", 0.2637, 0.1536, 0.4253], ["S", "4e", 0.3351, 0.5577, 0.7359], ["S", "4e", 0.3456, 0.7401, 0.667], ["S", "4e", 0.4105, 0.2056, 0.1106], ["S", "4e", 0.4343, 0.0909, 0.8143], ["S", "4e", 0.4941, 0.5496, 0.2095]], "relaxed_in": "PBEsol", "starting_structure": "a measured one from the Crystallography Open Database", "before_relaxation": {"space_group": "P2_1/c", "cell": {"a": 12.946, "b": 21.17, "c": 8.421, "beta": 101.69}, "sites": [["Ba", "4e", 0.0121, 0.1581, 0.3697], ["Ba", "4e", 0.1096, 0.6322, 0.659], ["Ba", "4e", 0.2637, 0.0824, 0.0614], ["Ba", "4e", 0.2684, 0.012, 0.5496], ["Ba", "4e", 0.369, 0.6377, 0.4052], ["Ba", "4e", 0.4862, 0.6665, 0.9697], ["Bi", "4e", 0.26, 0.247, 0.738], ["B", "4e", 0.057, 0.0057, 0.7698], ["B", "4e", 0.2371, 0.7207, 0.0279], ["B", "4e", 0.472, 0.5306, 0.7349], ["S", "4e", 0.0785, 0.0187, 0.2383], ["S", "4e", 0.0923, 0.0848, 0.7096], ["S", "4e", 0.1096, 0.2049, 0.0266], ["S", "4e", 0.135, 0.7372, 0.3934], ["S", "4e", 0.1645, 0.5486, 0.3459], ["S", "4e", 0.2303, 0.6353, 0.0316], ["S", "4e", 0.2629, 0.1525, 0.4189], ["S", "4e", 0.3371, 0.5563, 0.7297], ["S", "4e", 0.3468, 0.74, 0.659], ["S", "4e", 0.4086, 0.206, 0.1158], ["S", "4e", 0.4334, 0.0874, 0.8146], ["S", "4e", 0.4934, 0.5497, 0.2036]]}}, "measured": ["The calculation began from the structure of COD 4342933 (Li et al., Inorganic Chemistry, 2015, doi:10.1021/acs.inorgchem.5b00189)."], "notes_on_the_results": {"notes": ["Relaxed Ba₆BiB₃S₁₂: space group P2_1/c, 88 atoms in the primitive cell, 24.58 Å³ per atom, 4.45 g/cm³", "Neighbours: Ba1 has 9 S at 3.05 to 3.61 Å. Ba2 has 9 S (8 at 3.14 to 3.32 and 1 at 3.76 Å) [1 more S at 4.42 Å]. Ba3 and Ba6 have 9 S at 3.11 to 3.51 Å. Ba4 has 8 S at 3.10 to 3.27 Å. Ba5 has 9 S (8 at 3.06 to 3.27 and 1 at 3.68 Å). Bi has 6 S (3 at 2.59 to 2.65 and 3 at 3.21 to 3.38 Å) [BiS₃ trigonal pyramid; 2 more S at 3.85 to 3.89 Å]. B1, B2 and B3 have 3 S at 1.80 to 1.83 Å. S1, S2, S11 and S12 have 1 B at 1.81 to 1.83 Å and 4 Ba at 3.11 to 3.34 Å. S3, S7 and S10 have 2 Bi (1 at 2.59 to 2.65 and 1 at 3.21 to 3.38 Å) and 4 Ba at 3.13 to 3.51 Å. S4, S5, S6 and S8 have 1 B at 1.80 to 1.82 Å and 5 Ba at 3.05 to 3.68 Å. S9 has 1 B at 1.82 Å and 5 Ba (4 at 3.06 to 3.25 and 1 at 3.76 Å). The shortest Ba–B distance is 3.42 Å and Ba–Bi 3.93 Å.", "DFT ends in this structure both from the starting structure and from a learned potential's guess.", "Formation energy: −1.450 eV per atom, from bcc Ba (space group Im-3m), rhombohedral Bi (space group R-3m), α-rhombohedral B (space group R-3m) and orthorhombic S₈ (space group Fddd).", "Magnetism: no moments survive from a start with parallel spins.", "Band gap (PBEsol): 2.38 eV, direct, at a point near k = (0.09, 0.03, −0.16). Spin–orbit coupling, which is left out, may narrow this gap. In our tests on 266 insulators with bismuth, pooled over methods from PBE and r²SCAN to hybrids and G₀W₀, it took 0.45 eV off the gap in the median, and up to 1.7. Here k is in the reciprocal axes of the conventional cell."]}, "run_times": {"this_calculation": ["The learned potential PET-MAD, first guess at the structure, which DFT may not use (88 atoms): 37 s on 4 vCPUs (AMD EPYC).", "VASP, PBEsol single point, 3 runs (88 atoms): from 19 min (4 k-points, spin-polarised, light settings) to 35 min (12 k-points) on 32 vCPUs (AMD EPYC), summing to 75 min.", "The learned potential PET-OMat, finite-difference Hessian to precondition DFT's relaxation, 2 runs (88 atoms): 31 to 35 s each on 4 vCPUs (AMD EPYC).", "VASP, PBEsol relaxation, 2 runs (88 atoms): 28 min (3 k-points, 4 steps) and 2.4 h (4 k-points, 7 steps) on 32 vCPUs (AMD EPYC).", "VASP, PBEsol single point with band energies (88 atoms, 6 k-points, bands at 108 k-points): 4.5 h on 32 vCPUs (AMD EPYC).", "Together these used 278 vCPU-hours."]}}